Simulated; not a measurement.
{"formula": "CoRhIrPt", "space_group": "P4mm", "property": "electric field gradients and quadrupole couplings", "method": {"name": "r²SCAN", "program": "dft", "known_error": "These runs use the DFT code's usual PAW data, as the ground state did."}, "notes": ["The gradients are for atoms at rest. Vzz is the tensor's principal value of largest size. A coupling is the size of eQVzz/h, for the isotope's tabulated quadrupole moment Q (Stone, IAEA, INDC(NDS)-0833, 2021).", "Spin–orbit coupling is left out, which can move the gradients at and beside Ir and Pt. In our tests it moved some heavy elements' by next to nothing, and Bi's in Bi₂Se₃ by over half.", "We haven't compared a gradient at Pt with measurement, so the known error doesn't cover it.", "The gradients are those of the magnetic state, whose order, uneven filling of the orbitals or slight distortion can give a site a gradient or an asymmetry that the structure's symmetry forbids. Where it makes a site's atoms differ, the largest is given. An NQR line leaves out the hyperfine field of that order, which would split it.", "The remaining notes are on the crystal's structure and ground state.", "r²SCAN puts the magnetic metals Cr, Fe and Co too low in energy beside many of their compounds, so one that has been made can seem unstable, most of all where that element is among its competing phases.", "r²SCAN can give a metal moments that are too large, or that the real one lacks, and can choose the wrong order."], "caution": "Some of these results are doubtful; see the notes after them.", "values": {"sites": {"Co": {"Vzz_1e21_V_per_m2": -2.3, "asymmetry": 0.0, "isotope": "59Co", "quadrupole_coupling_size_MHz": 23.4, "highest_NQR_line_MHz": 5.02}, "Rh": {"Vzz_1e21_V_per_m2": null}, "Ir": {"Vzz_1e21_V_per_m2": 3.16, "asymmetry": 0.0, "Vzz_axis": "along c", "isotope": "191Ir", "quadrupole_coupling_size_MHz": 62.4, "highest_NQR_line_MHz": 31.2}, "Pt": {"Vzz_1e21_V_per_m2": 5.23, "asymmetry": 0.0}}}, "structure": {"cell": {"a": 2.693, "c": 7.506}, "sites": [["Co", "1a", 0, 0, 0], ["Rh", "1a", 0, 0, 0.4849], ["Ir", "1b", 0.5, 0.5, 0.235], ["Pt", "1b", 0.5, 0.5, 0.756]], "relaxed_in": "r²SCAN", "starting_structure": "a calculated one from the Alexandria database"}, "ground_state": {"method": "r²SCAN", "program": "dft", "energy_above_hull_meV_per_atom": 51, "magnetic_order": "antiferromagnetic"}, "notes_on_the_results": {"notes": ["In 10²¹ V/m², Vzz comes out as −0.27 (asymmetry 0.00) at Rh. That isn't given as a value, since it changes much with the k-points.", "By Löwdin's projections in the DFT code, Ir's d orbitals hold 7.91 electrons, and dxy + dx²−y² − (dxz + dyz)/2 − dz² is −0.06, with z along the axis of Vzz. These counts move charge from anions to cations, so they compare only between sites with like neighbours, and to about 0.03 electron. A positive imbalance makes Vzz more positive, but uneven p orbitals, which aren't counted, often outweigh it.", "The gradient at Pt is what is left of large parts that cancel.", "The gradient at Ir is less sure than the known error says.", "At Co and Pt, a coarser mesh of k-points may change the gradient by up to a quarter, or by 0.04 × 10²¹ V/m² where it is small."]}, "run_times": {"this_property": ["r²SCAN single point with electric field gradients (8 atoms, 3,600 k-points, spin-polarised): 1.9 min on 16 vCPUs (Intel Xeon).", "r²SCAN single point with electric field gradients on a coarser k-mesh as a check (8 atoms, 1,734 k-points, spin-polarised): 3.2 min on 4 vCPUs (Intel Xeon).", "r²SCAN single point (8 atoms, 1,944 k-points, spin-polarised): 66 s on 16 vCPUs (AMD EPYC).", "Together these used 62 vCPU-minutes."]}}